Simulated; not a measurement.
{"formula": "GeSe", "space_group": "Fm-3m", "property": "Seebeck coefficient against doping and temperature", "of": {"carriers": "holes"}, "method": {"name": "Boltzmann equation at a constant relaxation time, on HSE06's bands with spin–orbit coupling, as our own script fitted them to its levels and r²SCAN's", "program": "The DFT code and BoltzTraP2 26.3.1", "known_error": "In our tests on five undoped semimetals at 300 K, it had the wrong sign in two, and missed the measured coefficients by 8 to 79 μV/K, while it gave another, Fe₂VAl, a false gap of about 1 eV. In later tests with the DFT code on ScAs and WSi₂, whose bands overlap by over 1 eV, it had the right signs, and missed their small coefficients by up to 7 μV/K. In our tests on 16 doped crystals with gaps under 1 eV in r²SCAN, it missed 66 measured coefficients by 20 μV/K in the median, and nine in ten by under 70."}, "notes": ["BoltzTraP2 interpolated the bands from 298 k-points that symmetry leaves distinct, and misses further points near the edges by about 3 meV.", "The undoped values hang on the gap, and the coefficient above all on the assumption that electrons and holes have the same relaxation time.", "Each mass is that of one parabolic band with as many holes and the same conductivity or Seebeck coefficient. Those are of the holes alone, and count the undoped crystal's own among them.", "While one sign of carrier conducts, the coefficient depends on how the relaxation time changes with energy, and not on its length. The second set of values has scattering in proportion to the density of states, which in doped crystals missed measurements by more, nearly always falling short, and sometimes had the wrong sign.", "Doping only moves the Fermi level in the static crystal's bands, which is crude at 10²¹ per cm³. Phonon drag and polarons are left out, and whether the crystal can be so doped or so heated isn't calculated.", "The remaining notes are on the crystal's structure and ground state.", "A real form can lie above another if it is made at high pressure or temperature. DFT can also misrank two forms, as r²SCAN puts rutile above anatase, and hcp Co above bcc."], "caution": "Some of these results are doubtful; see the notes after them.", "structure": {"cell": {"a": 5.619}, "sites": [["Ge", "4a", 0, 0, 0], ["Se", "4b", 0.5, 0.5, 0.5]], "relaxed_in": "r²SCAN", "starting_structure": "a calculated one from the Materials Project"}, "values": {"net_doping_per_cm3": [1e+18, 1e+19, 1e+20, 1e+21], "seebeck_coefficient_microvolt_per_K": {"300 K": [213, 88, 38, null], "600 K": [132, 158, 87, null], "900 K": [73, 151, 145, null]}, "seebeck_coefficient_with_scattering_by_density_of_states_microvolt_per_K": {"300 K": [144, 30, -2, null], "600 K": [149, 76, -1, null], "900 K": [117, 97, 13, null]}, "conductivity_over_relaxation_time_1e18_per_ohm_m_s": {"300 K": [0.59, 4.5, 26, null], "600 K": [1.3, 4.1, 25, null], "900 K": [3.6, 4.9, 24, null]}, "undoped_seebeck_coefficient_microvolt_per_K": {"300 K": 146, "600 K": 87, "900 K": 59}, "undoped_seebeck_coefficient_with_scattering_by_density_of_states_microvolt_per_K": {"300 K": 248, "600 K": 154, "900 K": 118}, "undoped_conductivity_over_relaxation_time_1e18_per_ohm_m_s": {"300 K": 0.11, "600 K": 1.2, "900 K": 3.5}, "undoped_carriers_of_each_sign_per_cm3": {"300 K": 1.3e+17, "600 K": 1.9e+18, "900 K": 7.3e+18}, "fermi_level_below_the_valence_band_top_eV": {"300 K": [0.01, 0.12, 0.35, null], "600 K": [-0.01, 0.09, 0.33, null], "900 K": [0.01, 0.06, 0.29, null]}, "conductivity_mass_in_electron_masses": {"300 K": [0.049, 0.063, 0.11, null], "600 K": [0.064, 0.072, 0.11, null], "900 K": [0.083, 0.087, 0.12, null]}, "seebeck_mass_in_electron_masses": {"300 K": [0.11, 0.14, 0.28, null], "600 K": [0.15, 0.17, 0.33, null], "900 K": [0.21, 0.23, 0.42, null]}, "highest_power_factor_over_relaxation_time_1e10_W_per_m_K2_s": {"300 K": 9.2, "600 K": 60, "900 K": 130}, "doping_at_that_power_factor_per_cm3": {"300 K": 3e+20, "600 K": 3e+20, "900 K": 4e+20}, "seebeck_coefficient_at_that_power_factor_microvolt_per_K": {"300 K": 42, "600 K": 97, "900 K": 130}, "with_a_coefficient_of_at_least_100_microvolt_per_K": {"highest_power_factor_over_relaxation_time_1e10_W_per_m_K2_s": {"300 K": 3.5, "600 K": 14}, "doping_at_that_power_factor_per_cm3": {"300 K": 6e+18, "600 K": 5e+19}, "seebeck_coefficient_at_that_power_factor_microvolt_per_K": {"300 K": 112, "600 K": 100}}, "gap_of_these_bands_eV": 0.14}, "ground_state": {"method": "r²SCAN", "program": "dft", "energy_above_hull_meV_per_atom": 100, "magnetic_order": "none"}, "notes_on_the_results": {"notes": ["The bands are r²SCAN's, corrected by a fit to HSE06's own levels at 84 k-points. Near the edges the fit misses a point that is left out of it by about 12 meV, on average.", "The bands have a gap of 0.14 eV, against a gap of 0.04 eV in r²SCAN with spin–orbit coupling. A narrow gap or an overlap can change much with the method, and these results with it.", "Within 0.3 eV of their top, the valence bands have maxima at L (4 valleys). Valleys with a barrier of under 15 meV between them count as one.", "If the real crystal has a gap, even HSE06 may leave it too narrow or closed, since the structure was relaxed without one, which can move the bonds that set it.", "The undoped crystal's own electrons and holes change the coefficient by 10 μV/K or more up to 10¹⁸ per cm³ at 600 K and up to 10¹⁹ at 900 K, and the second set's often at heavier doping and lower temperature too. Those values hang on the gap, and on giving electrons and holes the same relaxation time.", "A null Seebeck coefficient at one doping is where the Fermi level would lie over 0.5 eV beyond the gap, which wasn't calculated.", "The highest power factor is sought among the dopings of 10¹⁷ to 10²¹ per cm³ that give the coefficient the carriers' own sign, and leave the Fermi level within 0.5 eV of the gap. At 300, 600 and 900 K it is still rising at one of those limits. At 300 and 600 K its coefficient is under 100 μV/K in size, so the carriers' own conduction of heat would leave a poor thermoelectric.", "The remaining notes are on the crystal's structure and ground state.", "Another structure of this formula, one from Alexandria in space group R-3m, whose strongest bonds, judged by their lengths, form layers, lies 97 meV per atom below the crystal.", "The ground state's bands, in r²SCAN, touch or overlap only slightly, and that functional can close a real gap."]}, "run_times": {"this_property": ["r²SCAN+SOC single point with band energies, 5 runs (2 atoms, 432 k-points): from 7 s (bands at 16 k-points) to 13 s (bands at 187 k-points) on 4 vCPUs (AMD EPYC), summing to 44 s.", "Gaussian-process model of a hybrid's correction to the bands, 4 runs: 1 to 2 s each on 4 vCPUs (Intel Xeon), summing to 7 s.", "HSE06+SOC single point with band energies, 3 runs (2 atoms, 6×6×6 k-mesh, light settings): from 22 s to 25 s (both of those: bands at 20 k-points) on 16 vCPUs (AMD EPYC), summing to 72 s.", "BoltzTraP2, band interpolation and Boltzmann transport (2 atoms, 4 bands, 298 irreducible k-points): 25 s on 4 vCPUs (Intel Xeon).", "BoltzTraP2, band interpolation and search for valleys (2 atoms, 4 bands, 298 irreducible k-points): 26 s on 4 vCPUs (Intel Xeon).", "Together these used 26 vCPU-minutes."]}}